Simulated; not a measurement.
{"title": "ZnCl₂ leaving (*Cl)(*O)₂ZnCl, on bare amorphous InGaZnO₄ (after 2 HCl)", "sort": "desorption of a product", "process": "chemical etching, by neutral molecules or atoms in a vacuum, with no ions, light or solvent", "equation": "(*Cl)(*O)₂ZnCl → the surface without it + ZnCl₂(g)", "notation": "A star marks an atom that is bound to the rest of the solid, a dot a dangling bond, and (g) one molecule or atom in the gas.", "surface": "bare amorphous InGaZnO₄. The surface had already been through *Zn + *O + HCl(g) → *Zn–Cl + *O–H. Then came *ZnCl + *O + HCl(g) → *ZnCl–Cl + *O–H. Each earlier step gave the lowest such product that a search found, whatever its barrier.", "series": [{"series": "A surface atom desorbs with its end groups (the earlier steps: 2 × HCl on one cation; what leaves with it: Cl₂)", "what_changes": "the surface and its site", "here": "bare amorphous InGaZnO₄; Zn"}, {"series": "A surface atom desorbs with its end groups (the surface: bare amorphous InGaZnO₄; the earlier steps: 2 × HX on one Zn; what leaves with it: X₂; the atom: Zn)", "what_changes": "the halogen X", "here": "Cl"}], "method": {"slab": "The slab was cut from a glass that the learned potential PET-MAD-S 1.6 quenched from the melt, and that r²SCAN+rVV10 relaxed to zero stress. Its lower part is held, and carries three split water molecules. That potential placed the water, and annealed the slab, and r²SCAN+rVV10 then chose among several forms. For this record DFT relaxed all but the 49 held atoms of the slab's 97 (Ga₁₂In₁₂Zn₁₂H₈O₅₁Cl₂), in a periodic cell of 10.83 by 10.76 Å at 88° (1.16 nm²) that is 25 Å high.", "dft": "Plane-wave PAW DFT, with a cutoff of 540 eV (around which the plane waves fade out), the Γ point alone, Gaussian smearing of 0.01 eV and a dipole correction. Each gas is one molecule in a box, at the same cutoff. Structures were converged on r²SCAN+rVV10's own forces, to 0.03 eV/Å unless a doubt says otherwise, by our optimiser, in which a learned potential only chooses the next point. Each energy is then a single point with a search for lower electronic states, magnetic ones included. The values in HSE06-D3(BJ), rev-vdW-DF2, RPBE and ωB97M-V are such single points on r²SCAN+rVV10's structures, and not those methods' own minima or saddles. RPBE has no dispersion term, so can put a state that dispersion binds, as it does a large adsorbed molecule, far too high.", "search": "Paths were searched with the potential PET-MAD (PET-MAD-S 1.6, learned from r²SCAN without spin), with D3(BJ) added. From 1 choice of reacting atoms it relaxed 98 poses with the bonds half made, tried to climb from 6 of them to saddles, and drove the bonds from 10 other starts, and found 14 paths, repeats included. 4 of the lowest paths were then tried in DFT. The record gives the lowest, preferring those without side reactions. Each saddle has a negative curvature in DFT, and was followed down on both sides. A lower path, or another reaction altogether, may exist. Beside those counts, a second search from 24 new starts, with another learned potential, offered DFT one further path. The lowest product was also sought by a second search, from new starts. DFT also relaxed another form of the surface before the step, which this case's own runs had met.", "zero_point_terms": "They are harmonic, from the vibrations of 14 atoms at and around the reacting bonds, with all the others held.", "warnings": "The optimiser's points go through the program's interface for dynamics, which can warn of a trajectory's energy whenever the search jumps to an unrelated structure. A real change of electronic state at a given structure shows against its single point, and is then listed as a doubt."}, "known_errors": ["This sort of step hasn't been checked against measurements. Where 17 saddles from the same search were set against experiments, mostly for small molecules on silicon and metals, r²SCAN+rVV10's energy from the gas was off by 0.38 eV on average (70% of their mean size), and too low in 16.", "In a random 44 steps with a whole barrier, a harder search from another seed moved that by a mean 0.04 eV (3%), and lowered no highest saddle by over 0.05 eV, but in two it found only a barrier 0.3 or 0.5 eV (5 or 48%) higher. Of eight with a partial or stray path, it lowered one by 1.05 eV (75% of those barriers' mean). Of 11 with no barrier, it gave a saddle in one. ", "Energies are electronic ones, extrapolated to no smearing, with no zero-point, thermal or entropy terms and no spin–orbit coupling. They hold for this slab and coverage, and the slab's size wasn't varied for this case.", "A surface that earlier steps prepared may not be in its lowest form. "], "doubts": ["This is one patch of 1.2 nm² of one glass, whose sites differ from each other and from other patches'.", "Some of these results are doubtful; see the notes after them."], "reacting_bonds": {"mechanism_searched": "The reacting Zn atom and its Cl₂ are drawn away from every atom that holds them. They may rest on others before they desorb.", "site_and_mechanism": "directly", "bonds_to_break": ["Zn62–O74", "Zn62–O80", "Cl94–Zn73"]}, "outcome": "One saddle was found on the path. After that the atoms had to be dragged into the product's bonding, and fell out of it when they were let go, so the path's end is no minimum. The path's end lies 2.04 eV above the saddle, so the whole step needs more than its barrier. The step's largest rise is from intermediate 1 to the products apart.", "values": [{"quantity": "barrier, for a part of the step", "definition": "The energy of the saddle less that of the surface before the step.", "eV": {"r²SCAN+rVV10": 0.02, "HSE06-D3(BJ)": 0.05, "rev-vdW-DF2": 0.06, "RPBE": 0.15, "ωB97M-V": 0.0}, "agreement": "The slab's 4 methods with dispersion span 0.06 eV.", "zero_point_term_to_add_eV": {"r²SCAN+rVV10": 0.0}}, {"quantity": "largest rise", "definition": "Each method's own largest rise from one state to a later one, between the reactants and the products, among the states that it calculated. In r²SCAN+rVV10 it's from intermediate 1 to the products apart.", "eV": {"r²SCAN+rVV10": 2.28, "HSE06-D3(BJ)": 2.18, "rev-vdW-DF2": 1.68, "RPBE": 0.45, "ωB97M-V": 2.23}, "agreement": "The slab's 4 methods with dispersion span 0.60 eV, or 26% of r²SCAN+rVV10's value.", "zero_point_term_to_add_eV": {"r²SCAN+rVV10": -0.01}}, {"quantity": "reaction energy"}, {"quantity": "reaction energy, from a lower form of the surface"}], "notes": ["Where two minima follow each other on the path, the saddle between them wasn't located. They can differ in conformation or in bonding.", "A separate search over sites and conformers found no product of this equation alone that lies more than 0.05 eV below this path's.", "No rate is given, since the barrier or the vibrations that were calculated don't support one."], "states": {"about": "All of these are r²SCAN+rVV10's, unless a key names another method. An atom's number is its place in the cell, and a bonded neighbour is any atom within about 1.3 times the sum of the covalent radii, which at a saddle can be a mere contact. Energies count from the surface before the step, with any arriving gas far away. An imaginary wavenumber is from DFT's curvature along a direction that the optimiser's model gave, so its size is a lower limit. Stiff vibrations are the harmonic ones above 1300 cm⁻¹, of the atoms around the reacting bonds alone. A slab's gap and edges are those of the whole thin slab at its k-points, surface states and underside included, so they aren't the material's own. Where a molecule has no bound empty level, its LUMO is a state of its box. The dipole is the whole cell's, and is positive where its positive end is on top.", "in_order": [{"state": "the surface before the step", "is": "a minimum", "energy_eV": 0.0, "lengths_Å": {"Zn62–O74": 1.94, "Zn62–O80": 2.04, "Cl94–Zn73": 2.39}, "stiff_vibrations_per_cm": [3783], "bonded_neighbours_Å": {"Zn62": "O74 1.94, O80 2.04, Cl96 2.23, Cl94 2.37", "Zn73": "O69 1.89, O61 1.90, O80 2.08, Cl94 2.39", "O74": "Ga70 1.84, Zn62 1.94, In64 2.15", "O80": "Ga45 1.85, Zn62 2.04, Zn73 2.08, Zn75 2.17", "Cl94": "Zn62 2.37, Zn73 2.39"}, "bader_charges_e": {"Zn62": 1.25, "Zn73": 1.3, "O74": -1.31, "O80": -1.3, "Cl94": -0.64}, "gap_eV": {"r²SCAN+rVV10": 1.66, "HSE06-D3(BJ)": 2.8}, "band_edges_from_the_vacuum_eV": {"r²SCAN+rVV10": {"highest_filled": -7.08, "lowest_empty": -5.42}, "HSE06-D3(BJ)": {"highest_filled": -7.94, "lowest_empty": -5.14}}, "dipole_e_Å": -1.28}, {"state": "the path's start", "is": "a minimum", "energy_eV": 0.0, "lengths_Å": {"Zn62–O74": 1.93, "Zn62–O80": 2.02, "Cl94–Zn73": 2.42}}, {"state": "the saddle", "is": "a saddle", "energy_eV": 0.02, "lengths_Å": {"Zn62–O74": 1.93, "Zn62–O80": 2.03, "Cl94–Zn73": 2.74}, "imaginary_wavenumber_per_cm": 62, "stiff_vibrations_per_cm": [3794], "bonded_neighbours_Å": {"Zn62": "O74 1.93, O80 2.03, Cl96 2.23, Cl94 2.33", "Zn73": "O61 1.87, O69 1.88, O80 2.03, Cl94 2.74", "O74": "Ga70 1.85, Zn62 1.93, In64 2.17", "O80": "Ga45 1.84, Zn73 2.03, Zn62 2.03, Zn75 2.16", "Cl94": "Zn62 2.33, Zn75 2.71, Zn73 2.74"}, "bader_charges_e": {"Zn62": 1.25, "Zn73": 1.3, "O74": -1.31, "O80": -1.3, "Cl94": -0.66}, "gap_eV": {"r²SCAN+rVV10": 1.68, "HSE06-D3(BJ)": 2.83}, "dipole_e_Å": -1.18}, {"state": "intermediate 1", "is": "a minimum", "energy_eV": -0.33, "lengths_Å": {"Zn62–O74": 1.92, "Zn62–O80": 2.04, "Cl94–Zn73": 3.84}, "stiff_vibrations_per_cm": [3806], "bonded_neighbours_Å": {"Zn62": "O74 1.92, O80 2.04, Cl96 2.19, Cl94 2.45", "Zn73": "O61 1.84, O69 1.84, O80 2.02", "O74": "Ga70 1.86, Zn62 1.92, In64 2.17", "O80": "Ga45 1.88, Zn73 2.02, Zn62 2.04, Zn75 2.11", "Cl94": "Zn62 2.45, In63 2.58"}, "bader_charges_e": {"Zn62": 1.24, "Zn73": 1.27, "O74": -1.31, "O80": -1.3, "Cl94": -0.64}, "gap_eV": {"r²SCAN+rVV10": 1.82, "HSE06-D3(BJ)": 2.98}, "dipole_e_Å": -1.11, "other_bonds_since_the_reactants": "Ga51–O68 and In63–Cl94 formed"}, {"state": "the path's end", "is": "no minimum, but the point to which the atoms were dragged", "energy_eV": 2.05, "lengths_Å": {"Zn62–O74": 4.28, "Zn62–O80": 5.1, "Cl94–Zn73": 5.51}}, {"state": "the surface after the step", "is": "a minimum", "stiff_vibrations_per_cm": [3411], "bonded_neighbours_Å": {"Zn73": "O61 1.85, O69 1.86, O80 1.96", "O74": "H95 0.98, Ga70 1.89, In64 2.32", "O80": "Ga45 1.80, Zn73 1.96, Zn75 2.00"}, "bader_charges_e": {"Zn73": 1.27, "O74": -1.28, "O80": -1.29}, "gap_eV": {"r²SCAN+rVV10": 1.71, "HSE06-D3(BJ)": 2.82}, "band_edges_from_the_vacuum_eV": {"r²SCAN+rVV10": {"highest_filled": -6.86, "lowest_empty": -5.15}, "HSE06-D3(BJ)": {"highest_filled": -7.69, "lowest_empty": -4.87}}, "dipole_e_Å": -1.11, "other_bonds_since_the_reactants": "O74–H95 formed, and O82–H95 parted"}, {"state": "the leaving gas", "is": "a molecule of ZnCl₂", "bonded_neighbours_Å": {"Zn62": "Cl94 2.05, Cl96 2.05", "Cl94": "Zn62 2.05"}, "bader_charges_e": {"Zn62": 1.09, "Cl94": -0.55}, "homo_lumo_gap_eV": {"r²SCAN+rVV10": 5.9, "HSE06-D3(BJ)": 6.78}}]}, "structures": {"about": "Positions in Å of the reacting groups and the atoms that hold them, with the vacuum along +z. The minima and saddles are r²SCAN+rVV10's. The slab is periodic in its plane, so two bonded atoms may be printed a cell apart.", "the path's start": "Ga45 9.89 -1.54 13.15; O61 13.08 -2.18 15.63; Zn62 9.65 0.14 16.21; In64 10.57 1.89 13.61; O69 10.11 -3.90 16.49; Ga70 8.28 3.33 15.01; Zn73 11.29 -2.43 16.23; O74 9.32 1.85 15.38; Zn75 12.47 -0.47 14.98; O80 10.44 -1.14 14.86; Ga83 6.61 -1.95 15.66; Cl94 11.42 -0.48 17.66; H95 10.65 3.30 17.61; Cl96 8.02 -0.54 17.59", "the saddle": "Ga45 9.89 -1.54 13.15; O61 13.10 -2.18 15.64; Zn62 9.70 0.16 16.21; In64 10.58 1.92 13.57; O69 10.12 -3.91 16.48; Ga70 8.29 3.32 15.01; Zn73 11.32 -2.51 16.09; O74 9.37 1.87 15.38; Zn75 12.51 -0.45 15.01; O80 10.47 -1.15 14.85; Ga83 6.64 -1.95 15.66; Cl94 11.58 -0.20 17.54; H95 10.65 3.27 17.61; Cl96 8.13 -0.63 17.57", "the surface after the step": "Ga45 -0.59 9.20 13.11; O61 2.68 8.73 15.73; In64 0.05 12.67 13.66; O69 -0.26 6.82 16.56; Ga70 -2.64 3.56 15.03; Zn73 1.00 7.97 15.81; O74 -1.29 12.81 15.55; Zn75 1.83 10.32 14.96; O80 0.09 9.35 14.77; Ga83 -3.67 8.96 15.53; H95 -0.68 13.05 16.28"}, "notes_on_the_results": {"doubts": ["By the surface after the step, O82–H95 parted too. The equation doesn't show that, and the energies include it."]}, "run_times": ["search for the lowest product with the learned potential PET-MAD and D3(BJ), 3 runs (95 to 97 atoms): 172 to 450 s each on 16 vCPUs (AMD EPYC, Intel Xeon).", "r²SCAN+rVV10 relaxation, with the learned potential PET-MAD choosing the steps, 13 runs (93 to 97 atoms): 33 to 58 s each on 16 vCPUs (AMD EPYC, Intel Xeon).", "r²SCAN+rVV10 single point, with a search for lower electronic states, 18 runs (93 to 97 atoms): 39 to 89 s each on 16 vCPUs (AMD EPYC, Intel Xeon).", "r²SCAN+rVV10 relaxation of a molecule in the DFT code, with the learned potential PET-MAD choosing the steps, 2 runs (2 to 3 atoms): 11 to 22 s each on 8 vCPUs (AMD EPYC).", "r²SCAN+rVV10 single point of a molecule in the DFT code, with a search for lower electronic states, 2 runs (2 to 3 atoms): 15 to 29 s each on 8 vCPUs (AMD EPYC, Intel Xeon).", "relaxations with the learned potential PET-MAD and D3(BJ) (97 atoms): 175 s on 8 vCPUs (Intel Xeon).", "search for the step's paths with the learned potential PET-MAD and D3(BJ) (97 atoms): 576 s on 16 vCPUs (Intel Xeon).", "starts for a second search with the learned potential PET-MAD and D3(BJ) (97 atoms): 128 s on 8 vCPUs (Intel Xeon).", "searches for saddles and their ends with a learned potential, and not DFT (97 atoms): 155 s on one shared H100.", "single points on a second search's paths with the learned potential PET-MAD and D3(BJ) (97 atoms): 60 s on 4 vCPUs (Intel Xeon).", "r²SCAN+rVV10 search for saddles and their ends in the DFT code, with the learned potential PET-MAD choosing the steps (97 atoms): 1,802 s on 16 vCPUs (Intel Xeon).", "first guesses at the step's saddles with the learned potential PET-MAD and D3(BJ) (97 atoms): 201 s on 16 vCPUs (Intel Xeon).", "relaxations with a learned potential, and not DFT (94 atoms): 12 s on one shared H100.", "checks of the proposed structures with the learned potential PET-MAD and D3(BJ) (97 atoms): 55 s on 8 vCPUs (AMD EPYC).", "rev-vdW-DF2 single point of a molecule in the DFT code, with a search for lower electronic states (3 atoms): 21 s on 8 vCPUs (AMD EPYC).", "RPBE single point of a molecule in the DFT code, with a search for lower electronic states (3 atoms): 12 s on 8 vCPUs (AMD EPYC).", "HSE06-D3(BJ) single point of a molecule in the DFT code, with a search for lower electronic states (3 atoms): 23 s on 8 vCPUs (AMD EPYC).", "ωB97M-V single point of a molecule in the DFT code, with a search for lower electronic states (3 atoms): 34 s on 8 vCPUs (AMD EPYC).", "rev-vdW-DF2 single point, with a search for lower electronic states, 2 runs (97 atoms): 42 to 47 s each on 16 vCPUs (AMD EPYC, Intel Xeon).", "RPBE single point, with a search for lower electronic states, 2 runs (97 atoms): 25 to 45 s each on 16 vCPUs (AMD EPYC, Intel Xeon).", "HSE06-D3(BJ) single point, with a search for lower electronic states (97 atoms): 13 s on one H200.", "ωB97M-V single point, with a search for lower electronic states (97 atoms): 20 s on one H200.", "rev-vdW-DF2 single points on 3 structures in the DFT code, with a search for lower electronic states (97 atoms): 84 s on 16 vCPUs (AMD EPYC).", "RPBE single points on 3 structures in the DFT code, with a search for lower electronic states (97 atoms): 65 s on 16 vCPUs (AMD EPYC).", "HSE06-D3(BJ) single points on 3 structures in the DFT code, with a search for lower electronic states (97 atoms): 35 s on one H200.", "ωB97M-V single points on 3 structures in the DFT code, with a search for lower electronic states (97 atoms): 58 s on one H200.", "r²SCAN+rVV10 force constants by finite differences in the DFT code, 4 runs (94 to 97 atoms): 629 to 1,077 s each on 16 vCPUs (Intel Xeon 6975P-C).", "r²SCAN+rVV10 force constants by finite differences in the DFT code (3 atoms): 40 s on 8 vCPUs (AMD EPYC).", "HSE06-D3(BJ) single point, with a search for lower electronic states (97 atoms): 19 s on one H100.", "ωB97M-V single point, with a search for lower electronic states (97 atoms): 22 s on one H100."]}